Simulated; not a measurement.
{"material": "amorphous SiO₂/largely crystalline HfO₂ with an oxide layer of 50% Gd and 50% Sc, at 3.6×10¹⁴ cations/cm²", "family": "thinner and thicker dipole layers between amorphous silica and largely crystalline hafnia", "design": {"dopant": "Gd", "codopant": "Sc", "share": 50, "cations": 4}, "added_cations_1e14_per_cm2": {"Gd": 1.81, "Sc": 1.81}, "method": "Learned potentials made this structure. NEP89 quenched the two films, and PET-MAD relaxed them, and then, with every mass set to 25 u, melted the middle of the stack at 5000 K, held it at 3200 K for 4.5 ps, cooled it to 1400 K in 9 ps and then to 100 K, and relaxed it. r²SCAN in VASP at 420 eV (PAW, Γ point, dipole correction) then relaxed it for up to 12 steps, towards 0.12 eV/Å. Atoms tagged 0 stayed where the potentials put them, and those tagged 2 moved as one body. A threshold shift is the vacuum step of a blank, which is the same stack with a layer of HfO₂, less this stack's. The learned potential is poor for open 4f shells, so it melted Y in place of Gd, and only the DFT relaxation tells the two apart. There Gd is trivalent, with its 4f electrons held in the core, so their levels are left out of the gap. Our DFT code has no PAW file of Eu, Gd or Yb with 4f in the core, so VASP calculated these cells. The undoped ones are our DFT code's. The blank's layer has as many cations as this one. What HSE06 adds to the blank is taken from a blank with eight. No cell was tested for whether bonds still join the silica to the hafnia.", "check_against_measurements": "At this dose the method failed its check. With La, Al and Y, mean shifts from the blank were 0.165 V off, where predicting no shift gives 0.166, though the three came out in the measured order. From the stack with no layer, which wasn't the check's zero, they were 0.05 V off. The measured values were interpolated or scaled from other doses, and the other elements and quantities are unchecked at this one. Measured with Gd alone, in other stacks: about −0.35 V from a cap of unknown dose, though +0.11 V without the gate's silicon overlayer (Caraveo-Frescas et al., Applied Physics Letters, 2012). Measured with Sc alone, in other stacks: −0.05 V for a whole film of its oxide, with fixed charge taken out (Adachi et al., ECS Transactions 11(4), 157, 2007).", "limits": "There is no silicon channel, gate metal or fixed charge, and the layer was put at the interface by hand. The potentials have no explicit long-range electrostatics. PET-MAD's energies favour large dipoles more than r²SCAN's do, so it probably exaggerates differences between layers. The slab's free faces can set its gap. The melt's height is fixed by an assumed volume for each oxide, which the added thickness mostly repeats.", "note": "This is one small glass. Its step scatters from glass to glass by 0.6 to 1.2 V, depending on the layer, so only the mean of many is a prediction. A state's shares are of its weight inside VASP's PAW spheres, and another division would give other shares.", "zero_of_the_shifts": "The blank only adds HfO₂ to HfO₂, which should shift nothing, yet its vacuum step lies 0.21 ± 0.05 V from that of the stack with no layer, for an unknown cause. So the zero of these shifts is unsure by about that much, and those from the blank were mostly more negative than the measured ones. This layer's mean shift is negative from the blank and positive from the stack with no layer, so the calculation doesn't show which way it moves a threshold.", "threshold_shift_of_all_cells_V": {"mean": -0.132, "standard_error": 0.083, "cells": 128, "mean_from_the_stack_with_no_layer": 0.081}, "r2SCAN": {"vacuum_step_hafnia_less_silica_eV": -1.819, "slab_gap_eV": 4.025, "highest_filled_state_shares": {"Si": 0.0, "O": 0.94, "Hf": 0.06, "Sc": 0.0, "Gd": 0.0}, "lowest_empty_state_shares": {"Si": 0.01, "O": 0.07, "Hf": 0.13, "Sc": 0.79, "Gd": 0.0}, "threshold_shift_V": -0.396, "largest_force_left_eV_per_angstrom": 0.12, "dopants": {"Gd": {"effective_coordination_number": 5.67, "oxygen_bond_angstrom": 2.323, "share_of_its_oxygens_on_Si": 0.36, "share_of_its_oxygens_on_Hf": 0.73}, "Sc": {"effective_coordination_number": 5.28, "oxygen_bond_angstrom": 2.116, "share_of_its_oxygens_on_Si": 0.67, "share_of_its_oxygens_on_Hf": 0.75}}, "Si_O_Si_bridges": 41, "oxygens_on_one_Si": 15, "O_O_bonds": 0}, "structure_from_the_learned_potentials": {"cell_angstrom": [10.5, 10.5, 28.0], "elements": "Si O Si Si Si O O Si O O Si O O O O O Si O Si O O O O Si O Si Si O O O O Si O O O Si Si Si O O O Si Si Si Si O Si O O O O O O Si O O Si O O O O O O O O O Si O O Si O O Hf Hf O O O O Hf O Hf O O O O O O O Hf O O O O Hf Hf O O O Hf Hf O O Hf Hf O O O Hf O O O O O O O Hf Hf O Hf O O O O O O O O Hf O Hf O Hf Hf O O Hf O Hf O Hf O Hf Hf O O Sc O O Sc O O Gd O Gd", "tags": "0001010000011000011101010110001101000011101101101010110000110100111010112122212111221112112122221221222122112211222122111122111212112112212211111111111111", "positions_angstrom": [[4.517, 4.554, 6.335], [3.075, 4.313, 7.028], [4.161, 9.939, 6.352], [8.353, 7.018, 12.12], [8.043, 7.101, 6.418], [4.282, 0.84, 10.379], [4.951, 3.144, 5.678], [3.866, 0.668, 8.833], [1.1, 3.578, 8.695], [8.564, 9.489, 8.784], [5.426, 1.963, 6.695], [2.062, 6.624, 13.506], [2.263, 0.221, 11.829], [9.339, 2.092, 8.423], [1.422, 2.11, 6.588], [8.844, 5.83, 5.821], [1.598, 0.598, 7.168], [3.151, 9.552, 15.395], [6.118, 0.209, 13.624], [9.083, 0.336, 11.214], [9.036, 8.365, 6.48], [5.714, 4.278, 11.821], [6.899, 2.22, 7.261], [2.016, 3.594, 15.687], [2.257, 0.732, 8.647], [5.679, 5.829, 11.378], [9.257, 9.511, 10.313], [7.51, 6.721, 7.915], [4.508, 1.939, 8.049], [8.569, 0.456, 6.526], [0.688, 4.791, 12.148], [1.8, 5.001, 13.252], [5.689, 4.797, 7.442], [4.236, 6.431, 11.771], [2.621, 10.382, 6.133], [6.006, 6.187, 8.214], [9.541, 4.578, 6.537], [8.461, 1.982, 7.042], [6.392, 8.075, 15.46], [5.847, 6.025, 9.793], [8.555, 8.344, 11.221], [9.264, 9.726, 7.316], [3.839, 0.616, 11.922], [3.37, 7.353, 12.73], [1.624, 3.633, 7.142], [5.115, 10.185, 12.461], [1.398, 9.346, 11.641], [5.227, 0.574, 5.88], [6.762, 6.691, 12.238], [0.638, 4.596, 6.278], [8.801, 3.893, 13.068], [5.017, 7.252, 7.493], [2.624, 8.294, 11.66], [4.741, 8.678, 15.287], [9.304, 4.631, 8.17], [4.519, 5.859, 5.344], [5.155, 7.275, 5.867], [0.322, 10.137, 7.361], [8.986, 7.043, 13.622], [3.634, 3.459, 15.357], [6.736, 7.377, 5.483], [4.324, 7.881, 13.915], [4.384, 8.617, 5.446], [4.37, 9.854, 7.992], [1.148, 4.475, 14.662], [9.693, 3.404, 10.61], [9.638, 4.455, 11.822], [8.979, 3.137, 6.02], [6.883, 7.903, 18.976], [10.008, 3.449, 9.055], [7.553, 9.986, 13.774], [9.719, 1.66, 14.286], [3.56, 2.936, 21.136], [4.185, 4.069, 17.421], [8.803, 1.525, 20.651], [3.562, 1.564, 22.61], [1.813, 4.054, 20.834], [3.843, 2.924, 19.028], [0.061, 2.939, 21.131], [8.773, 9.525, 17.832], [7.912, 9.421, 15.902], [0.938, 10.112, 17.043], [5.309, 1.525, 20.65], [3.558, 6.823, 22.581], [3.881, 1.742, 13.093], [8.145, 0.997, 16.342], [3.576, 5.611, 18.719], [1.815, 9.31, 20.822], [5.072, 7.017, 18.453], [5.092, 2.208, 16.876], [7.061, 4.384, 22.654], [3.434, 8.183, 19.01], [3.557, 4.381, 22.656], [0.064, 8.194, 21.102], [5.309, 5.532, 22.22], [8.809, 4.051, 20.839], [6.433, 1.812, 13.666], [3.566, 9.62, 22.64], [8.813, 0.269, 22.228], [8.806, 7.505, 18.393], [5.308, 4.052, 20.844], [0.063, 4.384, 22.649], [7.063, 8.19, 21.106], [4.922, 3.474, 13.431], [0.06, 6.824, 22.574], [5.306, 6.779, 20.628], [4.392, 8.047, 16.774], [8.275, 0.854, 18.589], [5.318, 9.308, 20.825], [1.813, 6.783, 20.624], [5.402, 10.308, 15.088], [6.499, 0.098, 18.502], [7.058, 1.566, 22.611], [0.065, 9.621, 22.64], [0.062, 1.565, 22.601], [10.346, 0.98, 16.205], [3.565, 8.191, 21.104], [7.058, 6.824, 22.583], [8.881, 3.968, 18.094], [2.129, 4.356, 17.105], [5.53, 5.535, 17.087], [8.704, 3.975, 16.089], [8.805, 6.78, 20.625], [7.067, 9.621, 22.645], [7.361, 2.784, 18.918], [1.631, 2.017, 15.79], [9.734, 9.706, 15.121], [1.812, 5.532, 22.213], [3.513, 0.28, 17.646], [7.058, 2.938, 21.137], [0.03, 4.853, 18.759], [8.067, 2.871, 14.554], [8.81, 5.532, 22.215], [0.194, 7.731, 19.017], [7.988, 5.722, 17.905], [5.316, 0.27, 22.229], [1.816, 1.527, 20.649], [2.508, 8.981, 17.311], [8.813, 9.309, 20.823], [1.816, 0.27, 22.226], [0.488, 9.177, 12.979], [4.926, 1.225, 18.589], [1.556, 6.097, 18.554], [3.198, 4.36, 12.959], [8.89, 7.527, 16.297], [9.433, 0.042, 13.124], [8.996, 5.811, 11.25], [9.876, 2.053, 17.934], [3.652, 1.063, 15.76], [6.41, 4.217, 14.613], [0.414, 9.223, 10.343], [7.289, 5.957, 15.697], [1.539, 7.203, 16.809], [0.207, 7.75, 14.827]]}, "structure_after_r2SCAN": {"cell_angstrom": [10.5, 10.5, 28.0], "elements": "Si O Si Si Si O O Si O O Si O O O O O Si O Si O O O O Si O Si Si O O O O Si O O O Si Si Si O O O Si Si Si Si O Si O O O O O O Si O O Si O O O O O O O O O Si O O Si O O Hf Hf O O O O Hf O Hf O O O O O O O Hf O O O O Hf Hf O O O Hf Hf O O Hf Hf O O O Hf O O O O O O O Hf Hf O Hf O O O O O O O O Hf O Hf O Hf Hf O O Hf O Hf O Hf O Hf Hf O O Sc O O Sc O O Gd O Gd", "tags": "0001010000011000011101010110001101000011101101101010110000110100111010112122212111221112112122221221222122112211222122111122111212112112212211111111111111", "positions_angstrom": [[4.517, 4.554, 6.335], [3.075, 4.313, 7.028], [4.161, 9.939, 6.352], [8.108, 7.031, 12.047], [8.043, 7.101, 6.418], [4.204, 0.868, 10.395], [4.951, 3.144, 5.678], [3.866, 0.668, 8.833], [1.1, 3.578, 8.695], [8.564, 9.489, 8.784], [5.426, 1.963, 6.695], [1.963, 6.539, 13.512], [2.117, 0.156, 11.741], [9.339, 2.092, 8.423], [1.422, 2.11, 6.588], [8.844, 5.83, 5.821], [1.598, 0.598, 7.168], [2.837, 9.552, 15.301], [5.907, 0.174, 13.593], [8.992, 0.336, 11.206], [9.036, 8.365, 6.48], [5.483, 4.203, 11.751], [6.899, 2.22, 7.261], [1.659, 3.606, 15.533], [2.257, 0.732, 8.647], [5.5, 5.766, 11.345], [9.144, 9.503, 10.316], [7.51, 6.721, 7.915], [4.508, 1.939, 8.049], [8.569, 0.456, 6.526], [0.422, 5.071, 12.013], [1.561, 4.986, 13.101], [5.689, 4.797, 7.442], [4.055, 6.345, 11.768], [2.621, 10.382, 6.133], [6.006, 6.187, 8.214], [9.541, 4.578, 6.537], [8.461, 1.982, 7.042], [6.121, 8.1, 15.438], [5.761, 6.032, 9.784], [8.331, 8.398, 11.218], [9.264, 9.726, 7.316], [3.677, 0.555, 11.895], [3.208, 7.303, 12.703], [1.624, 3.633, 7.142], [4.938, 10.112, 12.417], [1.242, 9.288, 11.617], [5.227, 0.574, 5.88], [6.533, 6.657, 12.242], [0.638, 4.596, 6.278], [8.608, 3.988, 12.955], [5.017, 7.252, 7.493], [2.443, 8.213, 11.63], [4.475, 8.709, 15.242], [9.304, 4.631, 8.17], [4.519, 5.859, 5.344], [5.155, 7.275, 5.867], [0.322, 10.137, 7.361], [8.774, 7.035, 13.522], [3.276, 3.553, 15.202], [6.736, 7.377, 5.483], [4.132, 7.882, 13.876], [4.384, 8.617, 5.446], [4.37, 9.854, 7.992], [0.807, 4.448, 14.463], [9.622, 3.425, 10.592], [9.424, 4.562, 11.698], [8.979, 3.137, 6.02], [6.527, 7.782, 18.857], [10.008, 3.449, 9.055], [7.324, 9.93, 13.778], [9.349, 1.626, 14.254], [3.164, 2.87, 20.996], [3.766, 4.096, 17.29], [8.407, 1.46, 20.511], [3.166, 1.498, 22.471], [1.417, 3.988, 20.694], [3.485, 2.904, 18.878], [-0.335, 2.874, 20.992], [8.413, 9.33, 17.83], [7.734, 9.298, 15.871], [0.666, 10.229, 17.103], [4.913, 1.46, 20.51], [3.162, 6.758, 22.442], [3.659, 1.627, 13.137], [7.89, 0.808, 16.39], [3.185, 5.596, 18.589], [1.419, 9.245, 20.682], [4.701, 6.985, 18.332], [4.775, 2.3, 16.671], [6.665, 4.319, 22.515], [3.04, 8.128, 18.899], [3.161, 4.316, 22.517], [-0.332, 8.128, 20.963], [4.913, 5.466, 22.08], [8.413, 3.985, 20.7], [6.221, 1.779, 13.548], [3.17, 9.554, 22.501], [8.417, 0.204, 22.088], [8.45, 7.301, 18.314], [4.912, 3.986, 20.704], [-0.333, 4.318, 22.509], [6.667, 8.125, 20.967], [4.608, 3.428, 13.331], [-0.336, 6.758, 22.434], [4.91, 6.713, 20.488], [4.104, 8.12, 16.729], [7.96, 0.681, 18.509], [4.922, 9.243, 20.685], [1.417, 6.718, 20.484], [5.107, 10.325, 15.019], [6.171, 0.017, 18.517], [6.662, 1.5, 22.472], [-0.331, 9.556, 22.501], [-0.334, 1.499, 22.462], [10.054, 0.999, 16.175], [3.169, 8.126, 20.964], [6.662, 6.758, 22.443], [8.46, 3.883, 17.98], [1.714, 4.367, 16.957], [5.084, 5.553, 16.914], [8.356, 3.869, 15.985], [8.409, 6.715, 20.485], [6.671, 9.555, 22.506], [6.908, 2.665, 18.792], [1.304, 2.022, 15.642], [9.561, 9.662, 15.118], [1.416, 5.466, 22.073], [3.335, 0.301, 17.522], [6.662, 2.872, 20.998], [-0.463, 5.003, 18.505], [7.797, 2.935, 14.337], [8.414, 5.466, 22.075], [-0.176, 7.706, 18.904], [7.494, 5.59, 17.775], [4.92, 0.204, 22.089], [1.42, 1.462, 20.509], [2.233, 9.066, 17.257], [8.417, 9.243, 20.683], [1.42, 0.204, 22.086], [0.331, 9.147, 12.954], [4.744, 1.34, 18.402], [1.187, 6.133, 18.418], [2.857, 4.184, 12.722], [8.638, 7.396, 16.223], [9.213, -0.042, 13.116], [8.677, 5.842, 11.09], [9.518, 2.046, 17.907], [3.352, 1.071, 15.601], [6.094, 4.193, 14.457], [0.267, 9.14, 10.326], [6.911, 5.94, 15.579], [1.272, 7.277, 16.724], [0.024, 7.662, 14.761]]}, "run_times": ["melt and quench of 2 cells with the learned potential PET-MAD, 64 runs (154 atoms): 2,725 to 5,747 s each on 4 vCPUs (AMD EPYC, Intel Xeon).", "r²SCAN relaxation in VASP, 128 runs (154 atoms): 889 to 4,118 s each on 16 vCPUs (AMD EPYC, Intel Xeon).", "HSE06 single point in VASP, 4 runs (154 atoms): 1,072 to 1,148 s each on 16 vCPUs (AMD EPYC, Intel Xeon)."]}